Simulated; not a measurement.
{"material": "amorphous Si₂N₂O", "defect": "interstitial Cu", "method": "These results are calculated by density functional theory, in the hybrid HSE06 unless a key names another functional. The film is modelled by 6 periodic cells, with no surface, which were chosen from 32 for a low energy, a wide gap and few dangling bonds. First the learned potential PET-MAD-S 1.6 quenched 1 from the melt at about 60 K/ps, with springs to keep hot anions from pairing; learned NEP potentials quenched 5 from the melt at about 4 K/ps and a chosen density, with springs against gas molecules, and the learned PET-MAD-S 1.6 annealed those. r²SCAN then aged each by keeping whichever of over 100 local disturbances lowered it, and r²SCAN+rVV10 relaxed it to zero stress. Plain r²SCAN then relaxed its atoms once more. Each site is a random hollow of a cell. The film only relaxes about the defect, and isn't melted or annealed with it, so an impurity that was there during growth may be bonded otherwise. The search can move the defect by a bond or more, and to another place at each charge. Our plane-wave PAW DFT code relaxed each charge at fixed volume and spin, first in r²SCAN (500 eV) from distorted starts and from the neighbouring charges' structures, and then in HSE06 (450 eV) from the best of those, at the k-point (¼, ¼, ¼), with Γ too for the band edges. Spin–orbit coupling and zero-point motion are left out. Charged cells have Kumagai and Oba's correction, and vertical levels that of Gake et al., both in our own code, with the film's dielectric constants from perturbation theory in r²SCAN, at Γ in one to three of its cells.", "known_error": "In our tests, mostly on vacancies, H and main-group guests in oxides and nitrides, a site's thermodynamic level in HSE06 moved by 0.05 eV in VASP at the same structures (root mean square), by 0.2 in a cell four times as large, and by 0.2 with 60% more starts, which moved a mean of six sites by 0.1. Most hardly moved, and a few by 1 eV or more. Those starts moved HSE06's vertical levels by 0.4 eV, and formation energies in both HSE06 and r²SCAN by 0.2, apart from two sites in Si₃N₄. Where we compared them, HSE06's gaps of such cells lay from about 1.5 eV under measured ones (SiO₂ and AlN) to about 1 over (Nb₂O₅), so whether a level near an edge is in a real film's gap isn't settled.", "check_against_measurements": "We found no measured level of an identified defect in an amorphous nitride. In HSE06, eleven vertical levels in amorphous oxides were 0.9 eV from measured absorption, photoemission and detrapping energies (root mean square), which misses our bar of 0.6, though an absorption also has the attraction that these leave out. The error in a change was 1.2 eV, against 2.1 for predicting none. HSE06's thermodynamic levels in two silicate glasses failed against redox potentials in melts: under 80% of pairs were in order, and changes were worse than predicting none. A melt compensates each charge and these cells don't, and the errors follow the defect's charge, by about 1 eV for each unit.", "definitions": "A level is the Fermi level at which two relaxed charges are equal in energy, whatever barrier lies between them. A vertical level keeps the atoms of its first charge, and has no attraction between electron and hole. Each method's edges are its own highest filled and lowest empty levels of the same cell with nothing added. They can be tail states, and they and the film's own traps can lie on the miscoordinated atoms that a fast quench leaves. U is the level at which a charge gains an electron less that at which it loses one. It is given only at sites where every carrier is on or beside the defect, and the spin on the Cu changes in both steps with no bond between anions made or broken, so its mean needn't be the difference of the mean levels. A carrier counts as spread if under about half of it lies in a sphere of 15 atoms' volume. So small a cell can't hold a shallow, hydrogen-like state. A state with no unpaired electron is spin-restricted. Each method has its own state of each charge, which is the lowest that it found, except that one with a spread carrier has to be 0.7 eV lower to count, and one with a carrier trapped elsewhere 0.5 eV. Charges that weren't tried can be lower, as the film itself can trap further carriers. A bond is any contact within 0.45 Å of the covalent radii's sum that no third atom bridges at over 80°. Formation energies have the Fermi level at the method's own valence edge, and exchange atoms with fcc Cu. They leave out what the glass itself gained, where undoing the defect shows a gain. If the Cu held all the change, its formal valence would be the charge. An atom's spin or share is that in its Voronoi cell.", "charges_tried": ["+2", "+1", "0", "−1"], "charges_left_out_as_too_large_for_the_cell": ["+3"], "site": "6 of 6", "place_angstrom": [6.21, 9.74, 7.14], "the_host_cells_atoms_by_number_of_bonds_in_r2scan": {"N": {"3": 44}, "O": {"2": 20, "3": 2}, "Si": {"4": 42, "5": 2}}, "structure_before_relaxing_made_from_the_r2scan_host": {"lattice_angstrom": [[10.602, 0.083, -0.054], [0.084, 11.062, -0.032], [-0.054, -0.032, 10.816]], "positions_angstrom": {"N1": [1.18, 4.73, 6.43], "N2": [1.58, 5.72, 3.87], "N3": [7.95, 3.45, 2.6], "N4": [6.39, 2.63, 0.89], "N5": [0.71, 10.54, 4.69], "N6": [7.68, 6.04, 6.36], "N7": [5.09, 1.87, 3.32], "N8": [0.5, 0.35, 10.41], "N9": [1.75, 10.67, 7.6], "N10": [3.73, 3.99, 5.15], "N11": [10.57, 3.55, 3.62], "N12": [10.17, 7.51, 6.52], "N13": [0.47, 1.92, 6.33], "N14": [1.13, 6.64, 10.46], "N15": [5.77, 1.3, 9.47], "N16": [9.42, 2.08, 1.14], "N17": [5.32, 9.5, 9.59], "N18": [10.58, 5.58, 1.64], "N19": [3.13, 9.51, 5.32], "N20": [6.38, 7.42, 2.72], "N21": [7.07, 0.59, 7.64], "N22": [2.62, 10.17, 10.61], "N23": [6.09, 7.38, 8.45], "N24": [8.04, 8.15, 4.47], "N25": [5.72, 9.97, 3.44], "N26": [0.22, 8.9, 9.09], "N27": [7.38, 8.5, 0.16], "N28": [8.34, 10.9, 10.56], "N29": [8.08, 9.09, 7.98], "N30": [3.73, 8.57, 7.42], "N31": [8.54, 4.3, 10.58], "N32": [3.04, 10.73, 2.77], "N33": [9.77, 10.49, 6.89], "N34": [2.86, 6.34, 1.61], "N35": [1.71, 4.02, 0.22], "N36": [4.87, 0.29, 1.04], "N37": [4.46, 8.61, 1.33], "N38": [9.27, 6.07, 4.09], "N39": [8.59, 10.11, 2.65], "N40": [3.58, 7.42, 9.87], "N41": [3.68, 2.65, 10.72], "N42": [8.71, 1.93, 9.42], "N43": [9.44, 1.37, 3.97], "N44": [8.12, 6.32, 1.61], "O45": [0.46, 10.69, 2.09], "O46": [4.87, 2.58, 7.28], "O47": [5.35, 7.4, 5.78], "O48": [2.03, 2.79, 8.4], "O49": [5.41, 4.29, 3.02], "O50": [7.57, 10.56, 5.29], "O51": [3.0, 5.02, 9.05], "O52": [4.33, 0.14, 7.2], "O53": [5.16, 5.25, 7.16], "O54": [7.67, 3.92, 7.96], "O55": [6.46, 3.69, 5.6], "O56": [5.51, 6.3, 0.45], "O57": [1.63, 7.01, 8.02], "O58": [2.65, 6.65, 5.86], "O59": [9.03, 3.58, 5.77], "O60": [1.61, 8.43, 3.27], "O61": [1.81, 1.58, 1.53], "O62": [2.93, 3.52, 2.62], "O63": [3.9, 7.56, 3.81], "O64": [10.26, 3.92, 8.35], "O65": [10.0, 8.79, 0.72], "O66": [9.3, 6.73, 10.06], "Si67": [0.99, 6.46, 6.71], "Si68": [0.83, 3.27, 7.41], "Si69": [1.46, 5.56, 0.87], "Si70": [4.6, 0.22, 2.77], "Si71": [0.49, 0.11, 6.39], "Si72": [4.19, 3.35, 3.59], "Si73": [10.58, 5.25, 3.33], "Si74": [7.97, 6.9, 3.22], "Si75": [5.02, 3.87, 6.34], "Si76": [5.09, 8.48, 2.91], "Si77": [1.33, 10.3, 9.33], "Si78": [4.08, 7.1, 0.64], "Si79": [2.56, 2.9, 1.18], "Si80": [10.09, 2.6, 5.0], "Si81": [8.82, 3.58, 9.04], "Si82": [7.42, 0.81, 9.34], "Si83": [8.55, 9.61, 0.88], "Si84": [2.66, 3.58, 9.68], "Si85": [7.76, 4.31, 6.38], "Si86": [2.15, 9.88, 3.95], "Si87": [10.47, 7.86, 10.28], "Si88": [4.6, 8.18, 8.77], "Si89": [8.03, 3.11, 0.84], "Si90": [3.24, 10.12, 6.94], "Si91": [9.8, 8.94, 7.67], "Si92": [5.43, 1.14, 7.81], "Si93": [4.38, 9.95, 0.17], "Si94": [2.38, 5.04, 5.22], "Si95": [8.05, 10.49, 6.83], "Si96": [1.72, 11.09, 1.07], "Si97": [9.41, 2.57, 2.75], "Si98": [3.81, 7.97, 5.78], "Si99": [6.9, 8.67, 9.28], "Si100": [6.31, 2.99, 2.57], "Si101": [2.34, 6.48, 9.31], "Si102": [8.84, 7.02, 5.48], "Si103": [10.1, 10.91, 3.35], "Si104": [6.14, 6.57, 6.96], "Si105": [2.43, 7.05, 3.11], "Si106": [5.16, 1.74, 0.12], "Si107": [7.42, 9.69, 3.92], "Si108": [9.22, 5.72, 0.52], "Si109": [6.75, 7.16, 1.07], "Si110": [9.57, 1.02, 10.62], "Cu111": [6.21, 9.74, 7.14]}}, "gap_in_hse06_ev": 4.62, "gap_in_r2scan_ev": 3.67, "levels": [{"charges": "+2/+1", "above_valence_edge_in_hse06_ev": 0.53, "below_conduction_edge_in_hse06_ev": 4.09, "above_valence_edge_in_r2scan_ev": -0.05}, {"charges": "+1/0", "above_valence_edge_in_hse06_ev": 2.86, "below_conduction_edge_in_hse06_ev": 1.76, "above_valence_edge_in_r2scan_ev": 2.04}, {"charges": "0/−1", "above_valence_edge_in_hse06_ev": 3.24, "below_conduction_edge_in_hse06_ev": 1.38, "above_valence_edge_in_r2scan_ev": 2.63}], "vertical_levels": [{"from_charge": "+2", "to_charge": "+1", "above_valence_edge_in_hse06_ev": 1.7, "below_conduction_edge_in_hse06_ev": 2.92}, {"from_charge": "0", "to_charge": "+1", "above_valence_edge_in_hse06_ev": 1.08, "below_conduction_edge_in_hse06_ev": 3.54}, {"from_charge": "0", "to_charge": "−1", "above_valence_edge_in_hse06_ev": 4.21, "below_conduction_edge_in_hse06_ev": 0.41}, {"from_charge": "−1", "to_charge": "0", "above_valence_edge_in_hse06_ev": 2.24, "below_conduction_edge_in_hse06_ev": 2.38}], "u_by_charge_in_hse06_ev": {"+1": 2.33, "0": 0.38}, "states_in_hse06": [{"charge": "+2", "unpaired_electrons": 1, "carriers": "on or beside the defect", "lowest_of_the_charges_tried_at_fermi_levels": "below 0.53 eV", "formation_energy_in_r2scan_ev": 0.17, "correction_included_in_hse06_ev": 1.39, "bonds_of_the_added_Cu": "N at 2.00, N at 2.00, N at 2.04, O at 2.15 Å", "atoms_with_most_spin": [{"atom": "Cu111", "spin": 0.43}, {"atom": "N32", "spin": 0.38, "from_the_added_atom_angstrom": 2.0, "bonds": "Si at 1.71, Si at 1.72, Cu at 2.00 Å"}], "other_minima": [{"uncorrected_energy_over_this_in_hse06_ev": 0.32, "unpaired_electrons": 1}], "unpaired_electrons_tried_in_either_method": [1], "starts": {"HSE06": 2, "r²SCAN": 18}, "largest_force_ev_per_angstrom": 0.015, "relaxed_positions_of_atoms_that_moved_over_0.15_angstrom": {"N7": [5.22, 1.95, 3.29], "N8": [0.39, 0.39, 10.26], "N19": [3.05, 9.39, 5.45], "N32": [3.4, 10.89, 3.44], "N42": [8.56, 1.99, 9.48], "O45": [0.62, 10.69, 2.09], "O52": [4.38, 0.04, 7.06], "O61": [2.03, 1.42, 1.51], "Si70": [4.76, 0.36, 2.74], "Si90": [3.19, 10.03, 7.06], "Si96": [1.52, 11.18, 0.79], "Si98": [3.79, 7.86, 5.88], "Cu111": [4.66, 10.55, 4.96]}}, {"charge": "+1", "unpaired_electrons": 0, "carriers": "on or beside the defect", "lowest_of_the_charges_tried_at_fermi_levels": "above 0.53 eV and below 2.86 eV", "formation_energy_in_r2scan_ev": 0.12, "correction_included_in_hse06_ev": 0.47, "bonds_of_the_added_Cu": "N at 2.08, N at 2.19, O at 2.20, Si at 2.51 Å", "other_minima": [{"uncorrected_energy_over_this_in_hse06_ev": 0.2, "unpaired_electrons": 0}], "unpaired_electrons_tried_in_either_method": [0, 2], "starts": {"HSE06": 2, "r²SCAN": 15}, "largest_force_ev_per_angstrom": 0.022, "relaxed_positions_of_atoms_that_moved_over_0.15_angstrom": {"N3": [8.01, 3.56, 2.49], "N7": [5.26, 1.85, 3.41], "N43": [9.28, 1.4, 3.97], "O62": [3.04, 3.38, 2.65], "Si96": [1.63, 11.13, 0.96], "Cu111": [7.19, 12.48, 4.24]}}, {"charge": "0", "unpaired_electrons": 1, "carriers": "on or beside the defect", "lowest_of_the_charges_tried_at_fermi_levels": "above 2.86 eV and below 3.24 eV", "formation_energy_in_r2scan_ev": 2.16, "bonds_of_the_added_Cu": "N at 2.01, O at 2.21, Si at 2.27 Å", "atoms_with_most_spin": [{"atom": "Cu111", "spin": 0.38}, {"atom": "Si100", "spin": 0.24, "from_the_added_atom_angstrom": 2.3, "bonds": "O at 1.63, N at 1.71, N at 1.76, Cu at 2.27 Å"}, {"atom": "N7", "spin": 0.17, "from_the_added_atom_angstrom": 2.0, "bonds": "Si at 1.69, Si at 1.71, Cu at 2.01 Å"}], "unpaired_electrons_tried_in_either_method": [1], "starts": {"HSE06": 1, "r²SCAN": 20}, "largest_force_ev_per_angstrom": 0.035, "relaxed_positions_of_atoms_that_moved_over_0.15_angstrom": {"N3": [8.18, 3.7, 2.47], "N4": [6.5, 2.56, 1.03], "N7": [4.64, 1.54, 3.76], "N32": [2.9, 10.54, 2.67], "O49": [5.48, 4.02, 3.15], "O60": [1.52, 8.33, 3.35], "Si70": [4.42, 0.12, 2.83], "Si72": [4.19, 3.17, 3.68], "Si100": [6.66, 2.97, 2.74], "Cu111": [6.64, 12.4, 4.28]}}, {"charge": "−1", "unpaired_electrons": 0, "carriers": "on or beside the defect", "lowest_of_the_charges_tried_at_fermi_levels": "above 3.24 eV", "formation_energy_in_r2scan_ev": 4.79, "correction_included_in_hse06_ev": 0.06, "bonds_of_the_added_Cu": "O at 2.14, Si at 2.20, N at 2.31 Å", "unpaired_electrons_tried_in_either_method": [0], "starts": {"HSE06": 1, "r²SCAN": 25}, "largest_force_ev_per_angstrom": 0.033, "relaxed_positions_of_atoms_that_moved_over_0.15_angstrom": {"N3": [8.17, 3.68, 2.5], "N4": [6.51, 2.54, 1.02], "N7": [4.31, 1.46, 3.87], "N32": [2.87, 10.46, 2.62], "O49": [5.46, 3.87, 3.15], "O60": [1.49, 8.3, 3.37], "Si70": [4.36, 0.14, 2.87], "Si72": [4.13, 3.09, 3.69], "Si97": [9.52, 2.65, 2.7], "Si100": [6.69, 2.8, 2.82], "Cu111": [6.64, 12.26, 4.3]}}]}